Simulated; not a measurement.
{"formula": "Ca5Pt2Sb", "space_group": "I4/mcm", "property": "Bader charges", "method": {"name": "r²SCAN, with Bader's analysis of the density", "program": "our DFT code", "known_error": "In our tests on over 100 crystals, our DFT code's and VASP's mean charges of an element differed by 0.01 e in the median, and by about 0.3 e at most, in perchlorates, where our DFT code's match a calculation with all the electrons."}, "notes": ["A Bader charge is not an oxidation state: in a salt it's usually smaller, and in an alloy it also counts how the atoms share the space.", "Our own script averages the atoms' charges, and gives any maximum of the density on a bond between two like atoms of a non-metal or metalloid to those atoms.", "Electrons between the atoms, as in an electride, count as an atom's unless the density has a maximum there.", "The values leave out spin–orbit coupling."], "values": {"mean_charges_e": {"Ca": 1.32, "Pt": -2.15, "Sb": -2.28}, "mean_basin_volumes_Å3": {"Ca": 16.2, "Pt": 40.6, "Sb": 57.9}}, "structure": {"cell": {"a": 7.78, "c": 14.546}, "sites": [["Ca", "4c", 0, 0, 0], ["Ca", "16l", 0.1716, 0.6716, 0.134], ["Pt", "8h", 0.3764, 0.8764, 0], ["Sb", "4a", 0, 0, 0.25]], "relaxed_in": "r²SCAN", "starting_structure": "a calculated one, made by putting other elements into a structure from the Materials Project or the Crystallography Open Database and relaxing it with the learned potential PET-OMat"}, "ground_state": {"method": "r²SCAN", "program": "our DFT code", "energy_above_hull_meV_per_atom": 12, "magnetic_order": "none"}, "run_times": {"this_property": ["Our DFT code, r²SCAN single point with Bader charges (16 atoms, 200 k-points): 41 s on 4 vCPUs (AMD EPYC)."]}}